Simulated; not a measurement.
{"step": "SiFI2* → SiI2* + F*", "face": "tetragonal MoSi₂(112)", "about": "Part of a network of reactions for the thermal atomic layer deposition of MoSi2 on itself. The slab was cut from the crystal at rev-vdW-DF2's lattice (a = 3.215, c = 7.867 Å), and is 8.3 Å thick, with its lowest 57% of atoms held and Si outermost. In rev-vdW-DF2 it had the lowest surface energy of 19 endings of 9 low-index faces that aren't polar, each in its smallest cell, at chemical potentials midway between those of the film's equilibria with its two neighbouring solids. In rev-vdW-DF2's tests of this slab with Cl, CO and an adatom, a finer k-mesh than the energies' moved an energy of adsorption by up to 0.02 eV (1.8%), a wider cell (where the site was the same) by 0.03 eV (2.3%), and more held layers by 0.09 eV (7.4%), where the percentages are of those energies' mean size. Its outer atoms shift off their symmetric places, in patterns that lie within 0.02 eV a cell of one another. The film is taken to be this form of the crystal, though it may grow in another, or be amorphous.", "method": "Plane-wave PAW DFT in our DFT code. rev-vdW-DF2 made the structures and vibrations, from starts that learned potentials proposed, and r²SCAN+rVV10, optB88-vdW and RPBE are single points on those structures. optB88-vdW is close kin to rev-vdW-DF2, so their agreement shows little, and RPBE has no dispersion, so it binds large fragments too weakly. A star marks what is adsorbed. Each fragment is alone in its cell on a clean face, where a film that grows is crowded and rough. Energies are electronic, with no zero-point energy unless they say so. The slab is Mo24Si60, with its lowest 48 atoms held, in a cell of 1.24 nm² by 25 Å, with a dipole correction. Its k-mesh is 2×2 shifted for structures and 3×3 for energies, which are extrapolated from a Gaussian smearing of 0.2 eV. Each energy had a search for lower electronic states. rev-vdW-DF2's also tested for a magnet, and the other methods have spin only where it found one. Wavenumbers are with the slab held still, so by the reduced mass the stretch of a bond to one of its atoms is too low, by up to about half where that atom is much the lighter. Reactants and products are each at their lowest found, and apart, from runs that aren't among those timed here. Atoms count as bonded within 1.22 times the sum of their covalent radii plus 0.1 Å, and hollows of different stacking aren't told apart.", "search": "The learned potential PET-MAD began 18 scans and 40 guesses with the bonds half made, and refined the lowest, which it also tried at 24 other places. Another learned potential climbed from 32 copies of the lowest tops. DFT tried 1 of the lowest paths, and a lower one may exist. Moves between sites and conformers are taken to be faster than the step. One calculator jumped between all these structures, which is the likely cause of any warning on its trajectory's energy.", "known_errors": ["Against 15 barriers of small molecules on Ru, Rh, Ir and NiAl, derived from measurements (three are those of functionals that match molecular beams, one of them RPBE), the mean absolute error was 0.41 eV (46% of the mean size) in rev-vdW-DF2, 0.50 (55%) in r²SCAN+rVV10, 0.35 (39%) in optB88-vdW and 0.16 (18%) in RPBE. On average rev-vdW-DF2 put the 7 from the gas 0.56 eV (77%) too low, the 5 splittings on the surface 0.29 eV (31%) too low and the 3 recombinations 0.28 eV (22%) too high. In rev-vdW-DF2, 29 differences between them of over 0.2 eV (0.87 on average) were 58% off, and 86% had the right sign. So rev-vdW-DF2 missed our pass mark (0.2 eV and 25%, with differences under 50% off and 85% right in sign). RPBE met it. Trends between faces are barely tested. No measured case had a halogen, a precursor or a large ligand, or was on Mo or a silicide.", "A random 162 steps were searched again on PET-MAD alone, about three times as hard and from another seed. In rev-vdW-DF2 its top was over 0.1 eV lower (about 14% of a typical barrier) in 24, and that much higher in 11. Only 10 of the lower ones were converged saddles that lead to the products, and those were at most 0.5 eV lower.", "As a test of the program alone, VASP made r²SCAN+rVV10 single points on the same structures for 1099 steps of smaller fragments without spin. Its barriers differed from our DFT code's by a mean 0.004 eV (0.6% of their mean size), and by at most 0.03."], "outcome": "On the lowest proposed path DFT couldn't converge this step's saddle, so the barrier is only an estimate, which may be too high or too low. The top is no stationary point: DFT relaxed it with its reacting coordinates held where PET-MAD's path was highest, and with springs on any other bond within the adsorbate that was about to part. ", "reaction_energy_eV": {"rev-vdW-DF2": -0.28, "r²SCAN+rVV10": -0.3, "optB88-vdW": -0.32, "RPBE": -0.35, "range": "0.07 eV, 22% of their mean size (0.04 eV without RPBE)", "signs": "agree"}, "in_rev-vdW-DF2": {"apart": {"SiFI2*": "Si to 1 Mo and 2 Si; I to 1 Si (×2)", "F*": "F to 1 Si", "SiI2*": "Si to 1 Mo and 1 Si"}, "at_the_top": {"bonds_to_the_slab_Å": {"F1–Si(s)": [1.82], "Si2–Mo(s)": [2.44], "Si2–Si(s)": [2.67]}, "own_bonds_Å": {"F1–Si2": 1.97, "Si2–I3": 2.56, "Si2–I4": 2.5}, "bader_charge_e": -0.63, "bader_charges_e": {"F1": -0.9, "Si2": 1.03, "I3": -0.36, "I4": -0.41}, "work_function_eV": {"clean": 4.58, "with_it": 4.56}, "d_band_centre_of_the_bonded_atoms_when_clean_eV": -0.28, "largest_move_of_a_slab_atom_Å": 0.36, "wavenumbers_cm-1": "6 26 38 51 69 76 109 177 205 312 378 431", "structure_Å": "F1 0.00 0.00 1.75; Si2 0.64 1.82 1.35; I3 2.62 2.07 2.96; I4 -1.18 2.81 2.76; Si(s) -0.25 -0.27 -0.04; Mo(s) 1.03 1.67 -1.05"}}, "doubts": ["Some of these results are doubtful; see the notes after them."], "notes_on_the_results": {"doubts": ["SiI2* has a pose 0.12 eV lower in rev-vdW-DF2 that counts as broken, though its Si–I distance is only 3.30 Å, so its energy depends on where a bond is taken to end."]}, "run_times": ["a search for a fragment's poses with the learned potential PET-MAD (88 atoms): 650 s on 16 vCPUs (AMD EPYC).", "a search for a step's saddles with the learned potential PET-MAD (88 atoms): 1,040 s on 16 vCPUs (AMD EPYC).", "rev-vdW-DF2 search for a saddle and its ends in our DFT code, with the learned potential PET-MAD choosing the steps, 2 runs (88 atoms): 499 to 584 s each on 16 vCPUs (AMD EPYC).", "rev-vdW-DF2 relaxation of a slab in our DFT code (84 atoms): 23 s on 16 vCPUs (AMD EPYC).", "rev-vdW-DF2 single point on a slab in our DFT code, with a search for lower electronic states, 3 runs (84 to 88 atoms): 16 to 295 s each on 16 vCPUs (AMD EPYC, Intel Xeon).", "r²SCAN+rVV10 single point on a slab in our DFT code, with a search for lower electronic states, 2 runs (84 to 88 atoms): 92 to 111 s each on 16 vCPUs (AMD EPYC).", "optB88-vdW single point on a slab in our DFT code, with a search for lower electronic states, 2 runs (84 to 88 atoms): 29 to 65 s each on 16 vCPUs (AMD EPYC).", "RPBE single point on a slab in our DFT code, with a search for lower electronic states, 2 runs (84 to 88 atoms): 32 to 41 s each on 16 vCPUs (AMD EPYC).", "searches for saddles and their ends with a learned potential, and not DFT (88 atoms): 17 s on one shared H100.", "rev-vdW-DF2 force constants of an adsorbate by finite differences in our DFT code (88 atoms): 239 s on 16 vCPUs (AMD EPYC)."]}